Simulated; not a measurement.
{"formula": "AgTaS3", "space_group": "Cmcm", "property": "vacancy", "of": {"defect": "S vacancy", "charge": 0}, "method": {"name": "r²SCAN supercell, relaxed in a fixed cell", "program": "dft", "known_error": "In 25 pure metals the vacancy's energy was 0.3 eV from the measured one on average and up to 1.1 eV off; no alloy or metallic compound was checked, and of magnetic compounds only two oxides, whose O vacancies were 0.3 and 0.9 eV too high."}, "notes": ["An element's sites are numbered in the order in which the structure lists them.", "The values leave out spin–orbit coupling.", "The remaining notes are on the crystal's structure and ground state.", "A real form can lie above another if it is made at high pressure or temperature. DFT can also misrank two forms, as r²SCAN puts rutile above anatase, and hcp Co above bcc.", "r²SCAN puts Cu's and Ag's filled d levels too high, so such a compound's gap is typically 0.6 to 1.1 eV too narrow, and can close."], "caution": "The crystal's structure or ground state is in some doubt; see the notes after the results.", "structure": {"cell": {"a": 3.387, "b": 14.137, "c": 7.781}, "sites": [["Ag", "4a", 0, 0, 0], ["Ta", "4c", 0, 0.2627, 0.25], ["S", "4c", 0, 0.8962, 0.25], ["S", "8f", 0, 0.3266, 0.5707]], "relaxed_in": "r²SCAN", "starting_structure": "a calculated one from the Materials Project"}, "values": {"formation_energy_with_its_atom_put_in_its_element_eV": null, "element_as": null, "change_of_net_moment_muB": null}, "ground_state": {"method": "r²SCAN", "program": "dft", "energy_above_hull_meV_per_atom": 11, "magnetic_order": "none"}, "notes_on_the_results": {"notes": ["Its energy isn't settled. It seems to shift the Fermi level of so small a supercell, which can make its energy far too high. In a supercell of 60 atoms that repeats every 10.2 Å, the calculation gave 1.63 eV for the vacancy on S2, against orthorhombic S₈ (space group Fddd). A lone vacancy's energy in this crystal may be very different, so nothing here counts as a value. A learned potential (PET-OMat) gave DFT its first guess.", "The remaining notes are on the crystal's structure and ground state.", "The crystal's relaxation began in space group Cmc2_1 with 10 atoms in the primitive cell, and ended within 0.03 Å of the higher symmetry of space group Cmcm.", "The crystal lies 11 meV per atom above another structure of this formula, one from our own calculations in space group P-1."]}, "run_times": {"this_property": ["The learned potential PET-OMat, relaxations of a supercell with a vacancy (59 atoms, 3 defect positions): 46 s on 16 vCPUs (AMD EPYC).", "r²SCAN relaxation in a fixed cell, 5 runs (3×3×3 k-mesh): from 72 s (60 atoms, 5 steps) to 2.4 min (59 atoms, 12 steps) on 16 vCPUs (Intel Xeon), summing to 9.0 min.", "r²SCAN single point, 13 runs: from 42 s (59 atoms, 3×3×3 k-mesh) to 5.2 min (59 atoms, 144 k-points) on 16 vCPUs, summing to 26 min.", "r²SCAN single point (10 atoms, 162 k-points): 32 s on 4 vCPUs (Intel Xeon).", "Together these used 9.7 vCPU-hours.", "Its runs, timed or not, include those on the perfect crystal, but not any shared ones behind its element's energy."]}}